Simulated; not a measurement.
{"formula": "NaPu2F9", "space_group": "Cc", "property": "relaxed structure and formation energy", "method": {"name": "r²SCAN+U (U = 1 eV on Pu)", "program": "dft", "known_error": "On 18 oxides and halides of Np and Pu in our tests, each left out of the fit of its elements' energies, it missed measured formation enthalpies by 0.04 eV per atom on average, but, partly against estimated enthalpies, it put some halides 0.05 to 0.27 too low."}, "notes": ["A learned potential took the relaxation's first steps, and DFT finished it. No distortion of lower symmetry was looked for, except any that an order of spins or orbitals brings, so the crystal may be unstable against one.", "The values with spin–orbit coupling rest on a further run, with no atom moved and the spins started along c. All the others leave it out.", "The hull is built from a list of measured and predicted phases of these elements, in the same method. Most of those were relaxed by a learned potential and then loosely by DFT, which in a few left the potential's cell as it was.", "The energies of the metals with a U, and of O₂, F₂ and Cl₂, each have a shift that is fitted to measured formation enthalpies.", "The density takes Pu's mass number as 244.", "A label such as Pu1 counts that element's sites, in the structure's order.", "The formation energy is relative to bcc Na, Pu's fitted energy and F₂'s fitted energy.", "The moments on plutonium are the spins alone, without the orbital moment, which opposes the spin and is usually as large or larger. The real moments on plutonium, and their order, may be quite different, or they may vanish.", "Plutonium has no stable isotope, so this crystal is radioactive.", "The formation energy isn't corrected for spin–orbit coupling.", "In our tests on NpO₂ and PuO₂, the gap in r²SCAN+U was 0.9 to 1.4 eV too narrow (against the measured gaps in McCleskey et al., J. Appl. Phys. 113, 013515, 2013).", "r²SCAN+U can choose the wrong magnetic order, or give one to a crystal that really has none."], "caution": "Some of these results are doubtful; see the notes after them.", "values": {"formation_energy_eV_per_atom": -3.778, "energy_above_hull_meV_per_atom": 0, "band_gap_eV": 2.43, "gap_is_direct": false, "least_direct_gap_eV": 2.46, "density_g_per_cm3": 6.86, "volume_Å3_per_atom": 13.75, "magnetic_order": "ferromagnetic", "kind_of_order_is_decided_in_this_method": false, "net_moment_μB_per_formula_unit": 8.0, "band_gap_with_spin_orbit_eV": 2.35, "dimensions_of_bonding": 3, "is_polar": true, "nearest_neighbours_Å": {"Pu–F": 2.24, "Na–F": 2.33}, "neighbours": {"Na": "8 F (6 at 2.33 to 2.51 and 2 at 2.97 to 3.08 Å) [2 more F at 3.41 to 3.47 Å]", "Pu1 and Pu2": "9 F at 2.24 to 2.36 Å", "F1": "2 Pu at 2.31 and 2.36 Å and 2 Na at 2.51 and 2.97 Å", "F2, F3, F6, F7 and F8": "2 Pu at 2.28 to 2.35 Å and 1 Na at 2.33 to 2.43 Å", "F4": "2 Pu at 2.28 and 2.31 Å (157° apart) and 1 Na at 3.08 Å", "F5 and F9": "2 Pu at 2.24 to 2.30 Å (158 to 175° apart)"}, "shortest_distances_of_other_pairs_Å": {"Na–Pu": 3.58, "Pu–Pu": 3.79}, "lowest_mixture_of_other_formulas": [{"formula": "PuF4", "space_group": "C2/c", "share_of_atoms": 0.625, "formation_energy_eV_per_atom": -3.89, "structure_is_from": "the Materials Project"}, {"formula": "Na2PuF6", "space_group": "P-3", "share_of_atoms": 0.375, "formation_energy_eV_per_atom": -3.555, "structure_is_by_analogy": true}], "energy_above_that_mixture_meV_per_atom": -13}, "structure": {"cell": {"a": 11.447, "b": 6.833, "c": 8.639, "beta": 102.39}, "sites": [["Na", "4a", 0, 0.1025, 0], ["Pu", "4a", 0.1798, 0.4094, 0.4182], ["Pu", "4a", 0.2788, 0.0909, 0.7825], ["F", "4a", 0.119, 0.1158, 0.2793], ["F", "4a", 0.123, 0.1688, 0.5746], ["F", "4a", 0.1291, 0.2669, 0.8678], ["F", "4a", 0.1516, 0.454, 0.1482], ["F", "4a", 0.3018, 0.048, 0.0508], ["F", "4a", 0.3297, 0.2292, 0.3395], ["F", "4a", 0.3366, 0.3278, 0.6222], ["F", "4a", 0.3374, 0.3885, 0.9128], ["F", "4a", 0.4791, 0.0757, 0.8508]], "relaxed_in": "r²SCAN+U (U = 1 eV on Pu)", "before_relaxation": {"source": "a guess, made by putting other elements into another crystal's structure, and relaxing or resizing it with learned potentials", "space_group": "Cc", "cell": {"a": 11.419, "b": 6.871, "c": 8.53, "beta": 103.05}, "sites": [["Na", "4a", 0, 0.1084, 0], ["Pu", "4a", 0.1788, 0.4041, 0.4071], ["Pu", "4a", 0.2772, 0.0967, 0.7856], ["F", "4a", 0.1169, 0.1127, 0.269], ["F", "4a", 0.1223, 0.174, 0.5686], ["F", "4a", 0.1269, 0.2709, 0.8668], ["F", "4a", 0.1479, 0.4555, 0.1406], ["F", "4a", 0.3011, 0.0497, 0.0515], ["F", "4a", 0.3301, 0.2241, 0.3341], ["F", "4a", 0.3345, 0.321, 0.6202], ["F", "4a", 0.3373, 0.394, 0.9135], ["F", "4a", 0.4776, 0.0842, 0.8472]]}}, "notes_on_the_results": {"notes": ["Another state ties with parallel spins, which are shown by convention.", "Through its 8 F, Na shares a face with 1 Pu, edges with 5 Pu, and corners with 2 Na and 3 Pu. Through its 9 F, Pu1 shares a face with 1 Na, edges with 3 Na and 3 Pu, and corners with 3 Pu. Through its 9 F, Pu2 shares edges with 2 Na and 3 Pu, and corners with 3 Na and 3 Pu.", "Another structure of this formula, one built by analogy with a form of NaTh₂F₉, in space group I-42m, lies 11 meV per atom above the crystal.", "The relaxed crystal is itself among the listed phases, one built by analogy with a form of NaU₂F₉.", "The magnetic order is undecided, since the lowest states are too close to rank with confidence.", "The gap depends on the order: in r²SCAN+U and on the same k-points, another state, with opposed spins and no net moment, has a gap that is 0.07 eV wider.", "Occupations of the f shells' natural orbitals, out of 1 for each spin, with U = 1 eV on Pu: Pu1, majority 0.99 × 3, 0.98, 0.09 × 2, 0.08 and minority 0.07 × 2, 0.06, 0.05 × 2, 0.03 × 2; Pu2, majority 0.99 × 2, 0.98 × 2, 0.09 × 2, 0.08 and minority 0.07 × 3, 0.05 × 2, 0.03 × 2. These 5f orbitals are found without spin–orbit coupling, which would mix them, so the real states are combinations of them.", "The electrons with a U may settle in several states, and this is the lowest that a search found in this cell.", "The band gap is indirect, from Γ to the zone-boundary point k = (0.5, 0.5, −0.5). Both edges of the gap belong to the majority spin. The least direct gap within one spin lies at the zone-boundary point k = (0.5, 0.5, −0.5). Here k is in the reciprocal axes of the conventional cell."]}, "run_times": {"relaxation_and_ground_state": ["The learned potential PET-OMat, first guess at the structure, which DFT may not use (24 atoms): 8 s on 4 vCPUs (Intel Xeon).", "r²SCAN+U single point, 6 runs (24 atoms, spin-polarised): from 80 s (18 k-points, light settings) to 12 min (30 k-points) on 4 vCPUs (Intel Xeon), summing to 26 min.", "r²SCAN+U single point, 16 runs (spin-polarised): from 29 s (24 atoms, 30 k-points, light settings) to 5.7 min (24 atoms, 144 k-points) on 16 vCPUs, summing to 33 min.", "r²SCAN+U search for the lowest filling of the orbitals, 2 runs (24 atoms, 15 k-points, spin-polarised, light settings): 1.9 to 11 min each on 4 vCPUs (Intel Xeon).", "r²SCAN+U relaxation (24 atoms, 30 k-points, spin-polarised, 7 steps): 2.5 min on 16 vCPUs (AMD EPYC).", "r²SCAN+U single point with band energies, 3 runs (24 atoms, spin-polarised): from 54 s (18 k-points, bands at 16 k-points) to 3.8 min (144 k-points, bands at 79 k-points) on 16 vCPUs, summing to 6.3 min.", "r²SCAN+U+SOC single point with band energies (24 atoms, 18 k-points, bands at 16 k-points): 6.0 min on 16 vCPUs (Intel Xeon).", "Together these used 15 vCPU-hours."]}}